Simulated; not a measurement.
{"formula": "CuAlTe2", "space_group": "I-42d", "property": "each d shell's own U and V, and the gap and moments with them", "method": {"name": "linear response for U and V in r²SCAN, starting from the crystal as relaxed in r²SCAN+rVV10", "program": "dft", "settings": {"element": "Cu"}, "run_in": "r²SCAN+U+V", "as_run": ["Linear response in the DFT code, in r²SCAN, gives this crystal no U. Cu has a full d shell, with every orbital at least 97% filled, and a full shell barely responds to a shift of its levels, so that a U from it would mean nothing."], "in_general": "U, the repulsion within a d shell, and V, that with the ligands' p shells, come from their occupations' response to shifted levels, self-consistently in r²SCAN, on the ground state's structure and magnetic order. A U belongs to its functional and orbitals, here the 2+ ions'. Gaps missed measured ones by 0.4 eV on average in chlorides, bromides and chalcogenides, and 1 in oxides. MnF₂'s is over 3 eV too narrow. The DFT code calculates the states, their responses and each U and V. Our own scripts take means, gaps and orbitals' shares from its outputs, and the middle of any V that it gives only as a range."}, "values": {"mean_U_by_linear_response_in_r²SCAN_in_eV": null, "mean_V_to_the_ligands_by_linear_response_in_r²SCAN_in_eV": null, "band_gap_by_r²SCAN+U+V_in_eV": null, "band_gap_by_r²SCAN+U_with_its_own_U_and_no_V_in_eV": null, "largest_moment_of_an_atom_by_r²SCAN+U+V_in_μB": null}, "structure": {"cell": {"a": 6.014, "c": 11.955}, "sites": [["Cu", "4a", 0, 0, 0], ["Al", "4b", 0, 0, 0.5], ["Te", "8d", 0.2408, 0.25, 0.125]], "relaxed_in": "r²SCAN+rVV10", "starting_structure": "a calculated one from the Materials Project"}, "notes_on_the_results": {"notes": ["Linear response in the DFT code, in r²SCAN, gives this crystal no U. Cu has a full d shell, with every orbital at least 97% filled, and a full shell barely responds to a shift of its levels, so that a U from it would mean nothing."]}, "run_times": {"this_calculation": ["r²SCAN+U+V ground state (8 atoms, 2×2×2 k-mesh): 2 s on 16 vCPUs (AMD EPYC)."]}}